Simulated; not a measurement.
{"series": "Ti(C6H6)2* → Ti(C6H6)* + C6H6* (C6H6 is benzene, C6H6) on C54-TiSi₂(111)", "what_changes": "the layer that covers the face", "about": "These values are gathered from the members' own records, and the series may have further members that aren't given here. A pair of members is compared in the methods that have both. The methods disagree on it if two put it in opposite orders, each by more than any stated margin, and it's otherwise too close to tell if one is within that margin. Signs are counted likewise. A percentage is null where the mean size is within the margin. Agreement between methods doesn't show that they're right.", "quantities": [{"quantity": "the top above the free molecule, in eV", "methods_and_checks": ["Plane-wave PAW DFT. rev-vdW-DF2 made the structures and vibrations, from starts that learned potentials proposed, and r²SCAN+rVV10, optB88-vdW and RPBE are single points on those structures. optB88-vdW is close kin to rev-vdW-DF2, so their agreement shows little. RPBE has no dispersion, so it binds large fragments too weakly, to the slab and to each other. A star marks what is adsorbed. Energies are electronic, with no zero-point energy unless they say so. PET-MAD ran with D3 dispersion. A covered cell keeps its whole layer, and no barrier to getting through that is counted. Against 15 barriers of small molecules on Ru, Rh, Ir and NiAl, derived from measurements (three are those of functionals that match molecular beams, one of them RPBE), the mean absolute error was 0.41 eV (46% of the mean size) in rev-vdW-DF2, 0.50 (55%) in r²SCAN+rVV10, 0.35 (39%) in optB88-vdW and 0.16 (18%) in RPBE. On average rev-vdW-DF2 put the 7 from the gas 0.56 eV (77%) too low, the 5 splittings on the surface 0.29 eV (31%) too low and the 3 recombinations 0.28 eV (22%) too high. In rev-vdW-DF2, 29 differences between them of over 0.2 eV (0.87 on average) were 58% off, and 86% had the right sign. So rev-vdW-DF2 missed our pass mark (0.2 eV and 25%, with differences under 50% off and 85% right in sign). RPBE met it. Trends between faces are barely tested. No measured case had a halogen, a precursor or a large ligand, or was on Mo or a silicide. That check is of clean faces. Among spectators only two values were checked, water's binding among O on Ru and CO's barrier to burning among O on Rh (with 0.44 of a layer, against the measured 0.5), and the mean absolute error was 0.18 eV (20% of the mean size) in rev-vdW-DF2, 0.33 (37%) in r²SCAN+rVV10, 0.18 (21%) in optB88-vdW and 0.27 (30%) in RPBE. These are too few for a pass."], "members": [{"member": "none", "note": "The saddle's mode hardly changes the reacting Ti–C distance, so it's mainly another motion, such as a turn, a slide or an approach to the slab.", "rev-vdW-DF2": -0.26, "r²SCAN+rVV10": -0.51, "optB88-vdW": -0.44, "RPBE": 0.86}, {"member": "N(CH3)2*, 7 in the cell, or 3.9 a nm²", "note": "The reactants are still whole on both sides of this saddle, so it only changes how they're bound. Its own record lists doubts. ", "rev-vdW-DF2": 1.6, "r²SCAN+rVV10": 1.45, "optB88-vdW": 1.18, "RPBE": 3.93}, {"member": "I*, 10 in the cell, or 5.5 a nm²", "note": "The reactants are still whole on both sides of this saddle, so it only changes how they're bound.", "rev-vdW-DF2": -0.81, "r²SCAN+rVV10": -1.22, "optB88-vdW": -1.13, "RPBE": 0.38}, {"member": "CH3*, 14 in the cell, or 7.7 a nm²", "note": "Its own record lists doubts.", "rev-vdW-DF2": 1.42, "r²SCAN+rVV10": 1.07, "optB88-vdW": 1.04, "RPBE": 2.51}, {"member": "Cl*, 16 in the cell, or 8.8 a nm²", "note": "The reactants are still whole on both sides of this saddle, so it only changes how they're bound. Its own record lists doubts. ", "rev-vdW-DF2": -0.89, "r²SCAN+rVV10": -1.15, "optB88-vdW": -1.49, "RPBE": 0.35}, {"member": "Si*, 16 in the cell, or 8.8 a nm²", "note": "Its own record lists doubts.", "r²SCAN+rVV10": -1.41, "optB88-vdW": -1.28, "RPBE": -0.16}, {"member": "H*, 24 in the cell, or 13.2 a nm²", "note": "The saddle's mode hardly changes the reacting Ti–C distance, so it's mainly another motion, such as a turn, a slide or an approach to the slab. Its own record lists doubts. ", "r²SCAN+rVV10": -0.13, "optB88-vdW": -0.35, "RPBE": 1.51}, {"member": "Si*, 32 in the cell, or 17.6 a nm²", "note": "The reactants are still whole on both sides of this saddle, so it only changes how they're bound. Its own record lists doubts.", "rev-vdW-DF2": -0.34, "r²SCAN+rVV10": -0.82, "optB88-vdW": -0.53, "RPBE": 0.77}, {"member": "Ti*, 32 in the cell, or 17.6 a nm²", "note": "The reactants are still whole on both sides of this saddle, so it only changes how they're bound. Its own record lists doubts.", "rev-vdW-DF2": -3.16, "r²SCAN+rVV10": -3.09, "optB88-vdW": -3.06, "RPBE": -0.42}]}]}